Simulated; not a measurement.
{"formula": "Nb2Ru5ZnB2", "space_group": "P4/mbm", "property": "electric field gradients and quadrupole couplings", "method": {"name": "r²SCAN", "program": "dft", "known_error": "In our tests on 74 crystals, 83 quadrupole couplings of various elements lay typically 10% from the measured ones, and within 25% four times in five, though small ones can be far off."}, "notes": ["The gradients are for atoms at rest. Vzz is the tensor's principal value of largest size. A coupling is the size of eQVzz/h, for the isotope's tabulated quadrupole moment Q (Stone, IAEA, INDC(NDS)-0833, 2021). A site's number counts its element's sites in the structure's order."], "caution": "Some of these results are doubtful; see the notes after them.", "structure": {"cell": {"a": 9.217, "c": 3}, "sites": [["Nb", "4g", 0.176, 0.676, 0], ["Ru", "2c", 0, 0.5, 0.5], ["Ru", "8j", 0.0713, 0.2153, 0.5], ["Zn", "2a", 0, 0, 0], ["B", "4g", 0.374, 0.874, 0]], "relaxed_in": "r²SCAN", "starting_structure": "a calculated one from the Alexandria database"}, "values": {"sites": {"Nb": {"Vzz_1e21_V_per_m2": 2.78, "asymmetry": 0.49, "isotope": "93Nb", "quadrupole_coupling_size_MHz": 21.5, "highest_NQR_line_MHz": 3.52}, "Ru1": {"Vzz_1e21_V_per_m2": -5.41, "asymmetry": 0.5, "isotope": "101Ru", "quadrupole_coupling_size_MHz": 60.2, "highest_NQR_line_MHz": 17.3}, "Ru2": {"Vzz_1e21_V_per_m2": -1.72, "asymmetry": 0.46, "isotope": "101Ru", "quadrupole_coupling_size_MHz": 19.2, "highest_NQR_line_MHz": 5.53}, "Zn": {"Vzz_1e21_V_per_m2": 0.44, "asymmetry": 0.0, "isotope": "67Zn", "quadrupole_coupling_size_MHz": 1.29, "highest_NQR_line_MHz": 0.386}, "B": {"Vzz_1e21_V_per_m2": 0.28, "asymmetry": 0.14, "Vzz_axis": "at right angles to c", "isotope": "11B", "quadrupole_coupling_size_MHz": 0.277, "highest_NQR_line_MHz": 0.139}}}, "ground_state": {"method": "r²SCAN", "program": "dft", "energy_above_hull_meV_per_atom": 0, "magnetic_order": "none"}, "notes_on_the_results": {"notes": ["Among the atoms of B, Vzz lies along 2 different directions.", "By Löwdin's projections, B's p orbital along the axis of Vzz holds 0.88 electrons, and the two across it 0.88 each on average. These counts move charge from anions to cations, so they compare only between sites with like neighbours, and to about 0.03 electron. In our tests an imbalance of under 0.2 electron followed the gradient poorly.", "At Nb, Ru1, Ru2 and Zn, a coarser mesh of k-points may change the gradient by up to a quarter, or by 0.04 × 10²¹ V/m² where it is small."]}, "run_times": {"this_property": ["r²SCAN single point with electric field gradients, 2 runs (20 atoms): 14 s (700 k-points) and 15 s (352 k-points) on 16 vCPUs (AMD EPYC).", "r²SCAN single point (20 atoms, 352 k-points): 41 s on 16 vCPUs (Intel Xeon).", "Together these used 19 vCPU-minutes."]}}